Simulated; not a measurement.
{"formula": "K3TaS4", "space_group": "Pnma", "property": "electronic permittivity and Born charges", "method": {"name": "HSE06 perturbation theory, with the ions held, on the structure from r²SCAN+rVV10", "program": "dft", "known_error": "In our tests of HSE06 on 19 crystals without moments, the electronic permittivity was typically 2% from the measured one, and at worst 35% too low."}, "notes": ["The indices and the reflectance, at normal incidence, hold well below the gap and above the vibrations, and the polarisability is by Clausius and Mossotti's relation. A single permittivity is a mean over directions, and the single index and the reflectance follow from the mean electronic permittivity. The principal indices are listed lowest first, and the birefringence is their spread.", "Tensors have x along a and y in the plane of a and b, and a Born tensor is that of the atom at its site's listed position, with a row for each direction of the field. An element's sites are numbered in the structure's order.", "The structure's stability wasn't tested in HSE06.", "The values leave out spin–orbit coupling.", "The remaining notes are on the crystal's structure and ground state.", "The gap in r²SCAN+rVV10 is typically 20 to 30% too narrow, by our tests."], "structure": {"cell": {"a": 9.238, "b": 10.625, "c": 9.344}, "sites": [["K", "4c", 0.1347, 0.25, 0.0825], ["K", "8d", 0.0563, 0.5441, 0.2885], ["Ta", "4c", 0.2135, 0.25, 0.5139], ["S", "4c", 0.1917, 0.25, 0.7557], ["S", "4c", 0.4882, 0.25, 0.085], ["S", "8d", 0.1665, 0.5732, 0.9475]], "relaxed_in": "r²SCAN+rVV10", "starting_structure": "a measured one from the Crystallography Open Database"}, "values": {"electronic_permittivity": 3.49, "refractive_index": 1.87, "principal_refractive_indices": [1.855, 1.864, 1.883], "birefringence": 0.028, "reflectance_below_the_gap": 0.091, "electronic_polarisability_Å3_per_formula_unit": 24.8, "electronic_permittivity_tensor": [[3.48, 0, 0], [0, 3.55, 0], [0, 0, 3.44]], "born_charges_e": [{"site": "K1", "mean": 1.35, "tensor": [[1.46, 0, 0.01], [0, 1.14, 0], [-0.1, 0, 1.47]]}, {"site": "K2", "mean": 1.14, "tensor": [[1.12, -0.2, -0.04], [-0.03, 1.23, -0.07], [-0.13, -0.09, 1.07]]}, {"site": "Ta", "mean": 2.6, "tensor": [[2.48, 0, 0.05], [0, 2.78, 0], [-0.12, 0, 2.54]]}, {"site": "S1", "mean": -1.56, "tensor": [[-0.91, 0, 0.15], [0, -0.84, 0], [0.18, 0, -2.91]]}, {"site": "S2", "mean": -1.52, "tensor": [[-2.51, 0, 0.74], [0, -0.86, 0], [0.56, 0, -1.2]]}, {"site": "S3", "mean": -1.58, "tensor": [[-1.38, -0.71, -0.28], [-0.96, -2.34, -0.52], [-0.29, -0.62, -1.02]]}]}, "ground_state": {"method": "r²SCAN+rVV10", "program": "dft", "energy_above_hull_meV_per_atom": 0, "magnetic_order": "none"}, "run_times": {"this_property": ["HSE06 single point (32 atoms, 4 k-points): 17 s on 16 vCPUs (AMD EPYC).", "HSE06 DFPT permittivity and Born charges with their ground state (32 atoms, 4 k-points, further k-points of its own for the field's response): 95 s on 32 vCPUs (Intel Xeon).", "Together these used 55 vCPU-minutes."]}}